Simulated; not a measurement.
{"formula": "Ba3Au2Si4", "space_group": "C2/m", "property": "relaxed structure and formation energy", "method": {"name": "r²SCAN", "program": "our DFT code", "known_error": "On alloys and other crystals with few anions or none in our tests, it missed measured formation enthalpies by 0.05 eV per atom and volumes by 1.5% on average. Its competing phases and elements may have used any of our builds. Put on one zero, their energies agreed within 0.13 meV per atom in nine of ten, but about one magnetic run in fifty ended in another state."}, "notes": ["A learned potential took the relaxation's first steps, and DFT finished it. No distortion of lower symmetry was looked for, except any that an order of spins or orbitals brings, so the crystal may be unstable against one.", "The values with spin–orbit coupling rest on a further run, with no atom moved. All the others leave it out. In our tests on six compounds, our DFT code and VASP differed by 0.01 eV per atom on average in the coupling's effect on the formation energy.", "The hull is built from a list of measured and predicted phases of these elements, in the same method. Most of those were relaxed by a learned potential and then loosely by DFT, which in a few left the potential's cell as it was.", "In our tests the cohesive energies of 22 transition metals missed by 0.4 eV per atom on average, and a compound carries its elements' errors in proportion.", "The states at the Fermi level are averaged over about 0.1 eV.", "A label such as Ba1 counts that element's sites, in the structure's order.", "The formation energy is relative to bcc Ba, fcc Au and diamond Si.", "Our list of phases has no other structure of this formula, so none was compared."], "values": {"formation_energy_eV_per_atom": -0.633, "energy_above_hull_meV_per_atom": 43, "cohesive_energy_eV_per_atom": 4.15, "band_gap_eV": 0.0, "states_at_fermi_level_per_eV_per_atom": 0.63, "unenhanced_sommerfeld_coefficient_mJ_per_K2_per_mol_of_atoms": 1.49, "density_g_per_cm3": 6.34, "volume_Å3_per_atom": 26.71, "magnetic_order": "none", "formation_energy_with_spin_orbit_eV_per_atom": -0.648, "band_gap_with_spin_orbit_eV": 0.0, "states_at_fermi_level_with_spin_orbit_per_eV_per_atom": 0.62, "dimensions_of_bonding": 3, "is_polar": false, "nearest_neighbours_Å": {"Si–Si": 2.37, "Au–Si": 2.49, "Ba–Si": 3.49, "Ba–Au": 3.52}, "neighbours": {"Ba1": "4 Au at 3.52 Å, 8 Si (4 at 3.52, 2 at 3.56 and 2 at 3.57 Å) and 6 Ba (2 at 4.25 and 4 at 4.32 Å)", "Ba2": "8 Si at 3.49 to 3.60 Å, 4 Au (2 at 3.53 and 2 at 3.54 Å) and 6 Ba (2 at 4.25, 2 at 4.31 and 2 at 4.32 Å)", "Au": "3 Si (2 at 2.49 and 1 at 2.50 Å) and 6 Ba (2 at 3.52, 2 at 3.53 and 2 at 3.54 Å)", "Si1": "1 Si at 2.37 Å, 2 Au at 2.49 Å and 6 Ba at 3.49 to 3.60 Å", "Si2": "2 Si at 2.49 Å, 1 Au at 2.50 Å and 6 Ba at 3.49 to 3.56 Å"}, "lowest_mixture_of_other_formulas": [{"formula": "Ba2AuSi3", "space_group": "Fddd", "share_of_atoms": 0.889, "formation_energy_eV_per_atom": -0.658, "structure_is_by_analogy": true}, {"formula": "BaAu2", "space_group": "P6/mmm", "share_of_atoms": 0.111, "formation_energy_eV_per_atom": -0.816, "structure_is_from": "the Materials Project"}], "energy_above_that_mixture_meV_per_atom": 43}, "structure": {"cell": {"a": 12.559, "b": 4.255, "c": 9.011, "beta": 93.11}, "sites": [["Ba", "2a", 0, 0, 0], ["Ba", "4i", 0.3324, 0, 0.3328], ["Au", "4i", 0.3902, 0, 0.7212], ["Si", "4i", 0.051, 0, 0.3935], ["Si", "4i", 0.2779, 0, 0.9422]], "relaxed_in": "r²SCAN", "before_relaxation": {"source": "a calculated one from the Alexandria database", "space_group": "C2/m", "cell": {"a": 12.58, "b": 4.306, "c": 9.036, "beta": 93.08}, "sites": [["Ba", "2a", 0, 0, 0], ["Ba", "4i", 0.3326, 0, 0.3314], ["Au", "4i", 0.3903, 0, 0.7208], ["Si", "4i", 0.0509, 0, 0.3935], ["Si", "4i", 0.2767, 0, 0.943]]}}, "notes_on_the_results": {"notes": ["No lower state came from starting with parallel or opposed spins."]}, "run_times": {"relaxation_and_ground_state": ["The learned potential PET-MAD, first guess at the structure, which DFT may not use (9 atoms): 15 s on 4 vCPUs (AMD EPYC).", "Our DFT code, r²SCAN single point, 8 runs (9 atoms): from 13 s (128 k-points, light settings) to 32 s (128 k-points, spin-polarised, light settings) on 4 vCPUs (AMD EPYC), summing to 3.1 min.", "Our DFT code, r²SCAN single point, 3 runs: from 10 s (9 atoms, 384 k-points) to 17 s (18 atoms, 64 k-points, spin-polarised, light settings) on 16 vCPUs (AMD EPYC), summing to 42 s.", "Our DFT code, r²SCAN relaxation (9 atoms, 162 k-points, 4 steps): 12 s on 16 vCPUs (AMD EPYC).", "Our DFT code, r²SCAN single point with band energies (9 atoms, 200 k-points, bands at 277 k-points): 14 s on 16 vCPUs (AMD EPYC).", "Our DFT code, r²SCAN single point with density of states (9 atoms, 96 k-points, 768-point k-mesh for the density of states): 13 s on 16 vCPUs (AMD EPYC).", "Our DFT code, r²SCAN+SOC single point with density of states (9 atoms, 96 k-points, 768-point k-mesh for the density of states): 31 s on 16 vCPUs (AMD EPYC).", "Together these used 43 vCPU-minutes."]}}